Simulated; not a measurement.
{"formula": "CsRb3Hg2Sn2", "space_group": "Pm", "property": "electric field gradients and quadrupole couplings", "method": {"name": "r²SCAN", "program": "dft", "known_error": "These runs use's own PAW data, which differ from the ground state's."}, "notes": ["The gradients are for atoms at rest. Vzz is the tensor's principal value of largest size. A coupling is the size of eQVzz/h, for the isotope's tabulated quadrupole moment Q (Stone, IAEA, INDC(NDS)-0833, 2021). A site's number counts its element's sites in the structure's order.", "Spin–orbit coupling is left out, which can move the gradients at and beside Hg and Sn. In our tests it moved some heavy elements' by next to nothing, and Bi's in Bi₂Se₃ by over half.", "We haven't compared a gradient at Hg with measurement, so the known error doesn't cover it."], "caution": "Some of these results are doubtful; see the notes after them.", "structure": {"cell": {"a": 7.036, "b": 7.041, "c": 7.306, "beta": 107.72}, "sites": [["Cs", "1a", 0, 0, 0], ["Rb", "1a", 0.3378, 0, 0.6681], ["Rb", "1b", 0.0404, 0.5, 0.3385], ["Rb", "1b", 0.6965, 0.5, 0.6669], ["Hg", "2c", 0.5247, 0.2505, 0.1657], ["Sn", "1a", 0.7596, 0, 0.4322], ["Sn", "1b", 0.2737, 0.5, 0.9103]], "relaxed_in": "r²SCAN", "starting_structure": "a calculated one from the Open Quantum Materials Database"}, "values": {"sites": {"Cs": {"Vzz_1e21_V_per_m2": -3.77, "asymmetry": 0.03, "isotope": "133Cs", "quadrupole_coupling_size_MHz": 0.312, "highest_NQR_line_MHz": 0.067}, "Rb1": {"Vzz_1e21_V_per_m2": -1.82, "asymmetry": 0.83, "isotope": "87Rb", "quadrupole_coupling_size_MHz": 5.89, "highest_NQR_line_MHz": 3.27}, "Rb2": {"Vzz_1e21_V_per_m2": -2.23, "asymmetry": 0.09, "isotope": "87Rb", "quadrupole_coupling_size_MHz": 7.21, "highest_NQR_line_MHz": 3.61}, "Rb3": {"Vzz_1e21_V_per_m2": -1.6, "asymmetry": 0.77, "isotope": "87Rb", "quadrupole_coupling_size_MHz": 5.15, "highest_NQR_line_MHz": 2.82}, "Hg": {"Vzz_1e21_V_per_m2": -60.6, "asymmetry": 0.34, "Vzz_axis": "towards a neighbouring Sn", "isotope": "201Hg", "quadrupole_coupling_size_MHz": 567, "highest_NQR_line_MHz": 289}, "Sn1": {"Vzz_1e21_V_per_m2": -9.66, "asymmetry": 0.1}, "Sn2": {"Vzz_1e21_V_per_m2": -7.04, "asymmetry": 0.16}}}, "ground_state": {"method": "r²SCAN", "program": "dft", "energy_above_hull_meV_per_atom": 2, "magnetic_order": "none"}, "notes_on_the_results": {"notes": ["Where the asymmetry is near 1, Vzz's sign and axis say little.", "The remaining notes are on the crystal's structure and ground state.", "In r²SCAN, a gap as narrow as this crystal's is often half the real one, or less."]}, "run_times": {"this_property": ["r²SCAN single point with electric field gradients (8 atoms, 120 k-points): 34 s on 4 vCPUs (Intel Xeon)."]}}